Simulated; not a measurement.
{"material": "amorphous SiO₂/largely crystalline HfO₂ with an oxide layer of 75% Mg and 25% Zr", "family": "dipole layers between amorphous silica and largely crystalline hafnia", "design": {"dopant": "Zr", "codopant": "Mg", "share": 75}, "added_cations_1e14_per_cm2": {"Mg": 5.44, "Zr": 1.81}, "method": "Learned potentials made this structure. NEP89 quenched the two films, and PET-MAD relaxed them, and then, with every mass set to 25 u, melted the middle of the stack at 5000 K, held it at 3200 K for 4.5 ps, cooled it to 1400 K in 9 ps and then to 100 K, and relaxed it. r²SCAN at 500 eV (PAW, Γ point, dipole correction) then relaxed it for up to 12 steps, towards 0.12 eV/Å. Atoms tagged 0 stayed where the potentials put them, and those tagged 2 moved as one body. The undoped stacks' and crystalline oxides' values were calculated beforehand in the DFT code, with the same PAW files. A threshold shift is the vacuum step of a blank, which is the same stack with a layer of HfO₂, less this stack's.", "check_against_measurements": "This method missed its check: for six elements, differences between mean shifts were 0.32 V off, where 0.25 was allowed and predicting no change gives 0.44. That supports a large change's direction, and not its size. The other quantities are unchecked. No measured shift was compared for Zr.", "limits": "There is no silicon channel, gate metal or fixed charge, and the layer was put at the interface by hand. The potentials have no explicit long-range electrostatics. PET-MAD's energies favour large dipoles more than r²SCAN's do, so it probably exaggerates differences between layers. The slab's free faces can set its gap. The melt's height is fixed by an assumed volume for each oxide, which the added thickness mostly repeats.", "note": "This is one small glass. Its step scatters from glass to glass by 0.6 to 1.2 V, depending on the layer, so only the mean of many is a prediction. A state's shares are as the DFT code divides it among the atoms, and another division would give other shares.", "zero_of_the_shifts": "The blank only adds HfO₂ to HfO₂, which should shift nothing, yet its vacuum step lies 0.26 ± 0.05 V from that of the stack with no layer, for an unknown cause. So the zero of these shifts is unsure by about that much, and those from the blank were mostly more negative than the measured ones. This layer's mean shift is negative from the blank and positive from the stack with no layer, so the calculation doesn't show which way it moves a threshold.", "threshold_shift_of_all_cells_V": {"mean": -0.155, "standard_error": 0.074, "cells": 128, "mean_from_the_stack_with_no_layer": 0.11}, "r2SCAN": {"vacuum_step_hafnia_less_silica_eV": 0.76, "slab_gap_eV": 2.783, "highest_filled_state_shares": {"Si": 0.0, "O": 0.95, "Hf": 0.04, "Mg": 0.01, "Zr": 0.0}, "lowest_empty_state_shares": {"Si": 0.22, "O": 0.57, "Hf": 0.01, "Mg": 0.02, "Zr": 0.18}, "threshold_shift_V": -2.538, "largest_force_left_eV_per_angstrom": 0.398, "dopants": {"Mg": {"effective_coordination_number": 4.07, "oxygen_bond_angstrom": 1.996, "share_of_its_oxygens_on_Si": 0.41, "share_of_its_oxygens_on_Hf": 0.68}, "Zr": {"effective_coordination_number": 5.81, "oxygen_bond_angstrom": 2.139, "share_of_its_oxygens_on_Si": 0.38, "share_of_its_oxygens_on_Hf": 0.69}}, "Si_O_Si_bridges": 41, "oxygens_on_one_Si": 13, "O_O_bonds": 0}, "structure_from_the_learned_potentials": {"cell_angstrom": [10.5, 10.5, 28.0], "elements": "Si O O Si O O O O O O O O O O Si O O O O Si O Si O Si O O O Si O O Si O Si Si O O O O O Si O O Si Si Si Si Si O O O O O O Si Si O O O Si Si Si Si O O O O O O Si Si O O O O O Hf O O Hf Hf O O O Hf Hf O Hf O Hf O O Hf O O O O O O O O O O Hf Hf O Hf O Hf Hf Hf O O Hf O O O O O O O O Hf O O O O O O Hf O O Hf O Hf Hf O Hf O Hf Hf Hf O O O O Mg O Mg Mg Zr O Mg O Zr O O Mg Mg O O O O", "tags": "011000001100101101111111010100100110011011101011111001101100001100000110122221121212221222111222221221211121111121112211121121211222111122212122111111111111111111", "positions_angstrom": [[5.218, 5.362, 7.838], [2.606, 5.311, 10.099], [8.781, 3.42, 9.153], [4.324, 3.213, 5.95], [1.137, 1.319, 5.765], [6.629, 0.207, 5.968], [0.399, 10.289, 7.92], [4.559, 6.758, 7.279], [1.28, 2.983, 10.099], [1.844, 10.054, 17.178], [2.836, 3.386, 5.308], [2.194, 7.564, 6.495], [1.067, 8.715, 9.944], [7.838, 1.337, 8.085], [2.383, 2.379, 9.051], [7.916, 5.834, 9.437], [4.456, 1.588, 6.078], [9.035, 8.98, 9.579], [4.564, 9.345, 13.076], [0.218, 3.902, 13.27], [5.298, 5.266, 9.561], [3.952, 10.226, 9.096], [2.74, 0.817, 9.069], [6.816, 5.72, 10.601], [0.028, 6.51, 5.347], [8.936, 0.42, 13.027], [10.154, 7.907, 7.5], [0.838, 9.09, 11.511], [5.563, 3.87, 5.073], [4.366, 4.037, 7.372], [3.35, 8.348, 13.622], [4.326, 9.26, 6.127], [7.028, 4.199, 5.775], [9.165, 4.939, 8.915], [10.128, 8.253, 12.187], [3.38, 8.829, 8.491], [7.637, 2.713, 5.984], [4.515, 10.02, 10.59], [3.784, 3.052, 9.606], [1.472, 2.885, 6.044], [3.229, 8.608, 15.194], [6.416, 0.51, 12.354], [4.824, 0.086, 12.073], [0.607, 7.782, 6.177], [1.189, 4.56, 10.495], [0.201, 0.11, 6.298], [9.842, 1.136, 11.908], [6.604, 7.168, 11.174], [10.167, 2.6, 12.522], [8.878, 9.432, 17.446], [1.65, 6.389, 14.194], [1.792, 2.91, 7.636], [9.182, 0.542, 5.987], [7.505, 10.294, 13.442], [8.019, 2.039, 9.528], [9.522, 5.233, 7.396], [6.653, 2.315, 10.347], [0.652, 0.213, 11.668], [10.381, 8.952, 8.732], [7.81, 1.194, 6.483], [5.103, 0.162, 6.52], [3.623, 8.076, 7.066], [10.446, 5.319, 9.848], [9.04, 1.267, 10.521], [5.194, 0.178, 8.127], [0.514, 9.245, 5.463], [6.644, 5.122, 7.07], [0.252, 3.848, 5.571], [9.777, 5.136, 5.809], [3.954, 4.455, 10.356], [1.196, 4.643, 12.115], [8.309, 4.967, 5.088], [9.6, 4.909, 13.852], [5.386, 8.505, 21.102], [5.388, 5.786, 20.918], [1.89, 7.041, 22.499], [1.889, 5.787, 20.918], [7.013, 4.58, 11.702], [8.777, 5.718, 18.641], [5.384, 1.785, 22.491], [7.068, 9.887, 19.325], [3.635, 0.492, 22.856], [3.673, 9.924, 19.086], [7.136, 9.623, 21.388], [0.137, 4.378, 21.405], [1.884, 3.26, 21.109], [3.623, 8.855, 17.224], [7.133, 2.933, 22.925], [8.883, 1.785, 22.493], [8.886, 3.264, 21.112], [3.744, 2.016, 18.913], [3.02, 5.063, 13.682], [5.468, 4.617, 17.242], [7.135, 8.187, 22.921], [1.88, 0.537, 20.904], [8.89, 5.792, 20.924], [8.883, 0.538, 20.904], [1.888, 8.507, 21.101], [7.281, 1.531, 18.028], [0.134, 2.932, 22.927], [5.385, 0.534, 20.903], [7.728, 6.667, 17.025], [3.636, 4.375, 21.398], [1.91, 0.973, 18.682], [3.592, 4.896, 19.12], [5.569, 5.772, 18.85], [3.638, 8.189, 22.92], [1.672, 5.821, 18.818], [7.119, 1.906, 15.921], [0.384, 5.558, 15.681], [0.113, 4.593, 19.309], [7.111, 7.177, 19.333], [5.387, 7.039, 22.5], [10.37, 7.035, 18.663], [5.117, 7.303, 17.455], [5.104, 1.963, 16.756], [7.133, 0.491, 22.86], [3.64, 5.744, 22.872], [6.79, 2.938, 13.975], [0.025, 7.58, 15.799], [3.99, 6.903, 13.211], [3.637, 9.624, 21.384], [7.185, 4.566, 19.291], [1.834, 5.099, 16.952], [7.137, 5.744, 22.878], [2.25, 7.623, 18.034], [8.887, 8.51, 21.11], [0.2, 9.799, 19.281], [8.882, 0.506, 18.796], [5.387, 3.26, 21.106], [0.144, 5.745, 22.881], [1.883, 1.785, 22.492], [1.913, 2.428, 17.224], [5.37, 0.803, 18.615], [7.027, 8.429, 17.804], [4.303, 4.293, 11.916], [0.138, 9.626, 21.386], [0.132, 0.491, 22.861], [8.889, 7.042, 22.506], [0.346, 8.638, 17.576], [7.136, 4.378, 21.403], [10.44, 1.727, 18.708], [3.634, 2.933, 22.921], [0.141, 8.188, 22.92], [4.219, 1.552, 12.31], [8.344, 8.338, 11.248], [8.97, 2.251, 16.067], [7.671, 4.74, 13.696], [6.088, 5.997, 16.035], [3.727, 3.419, 17.151], [6.528, 6.096, 14.244], [5.993, 7.452, 13.059], [5.49, 9.794, 17.227], [5.917, 2.723, 12.203], [9.571, 4.778, 16.946], [3.877, 4.283, 15.155], [10.429, 2.958, 17.21], [0.454, 7.896, 13.922], [2.014, 8.745, 12.696], [7.472, 8.764, 13.024], [1.291, 3.834, 14.464], [7.097, 0.179, 14.932]]}, "structure_after_r2SCAN": {"cell_angstrom": [10.5, 10.5, 28.0], "elements": "Si O O Si O O O O O O O O O O Si O O O O Si O Si O Si O O O Si O O Si O Si Si O O O O O Si O O Si Si Si Si Si O O O O O O Si Si O O O Si Si Si Si O O O O O O Si Si O O O O O Hf O O Hf Hf O O O Hf Hf O Hf O Hf O O Hf O O O O O O O O O O Hf Hf O Hf O Hf Hf Hf O O Hf O O O O O O O O Hf O O O O O O Hf O O Hf O Hf Hf O Hf O Hf Hf Hf O O O O Mg O Mg Mg Zr O Mg O Zr O O Mg Mg O O O O", "tags": "011000001100101101111111010100100110011011101011111001101100001100000110122221121212221222111222221221211121111121112211121121211222111122212122111111111111111111", "positions_angstrom": [[5.218, 5.362, 7.838], [2.614, 5.316, 9.93], [8.788, 3.414, 9.169], [4.324, 3.213, 5.95], [1.137, 1.319, 5.765], [6.629, 0.207, 5.968], [0.399, 10.289, 7.92], [4.559, 6.758, 7.279], [1.266, 2.992, 10.042], [1.417, 10.047, 16.868], [2.836, 3.386, 5.308], [2.194, 7.564, 6.495], [1.061, 8.66, 9.867], [7.838, 1.337, 8.085], [2.388, 2.37, 9.042], [7.897, 5.845, 9.398], [4.456, 1.588, 6.078], [9.045, 9.004, 9.59], [4.547, 9.51, 13.103], [0.224, 3.901, 13.076], [5.297, 5.292, 9.534], [3.955, 10.227, 9.097], [2.735, 0.808, 9.051], [6.816, 5.781, 10.58], [0.028, 6.51, 5.347], [8.899, 0.517, 13.093], [10.154, 7.907, 7.5], [0.78, 9.119, 11.398], [5.563, 3.87, 5.073], [4.366, 4.037, 7.372], [3.282, 8.494, 13.408], [4.326, 9.26, 6.127], [7.028, 4.199, 5.775], [9.14, 4.936, 8.906], [10.127, 8.335, 12.204], [3.38, 8.829, 8.491], [7.637, 2.713, 5.984], [4.523, 10.063, 10.589], [3.787, 3.043, 9.587], [1.472, 2.885, 6.044], [2.712, 8.717, 14.882], [6.403, 0.647, 12.295], [4.81, 0.208, 12.045], [0.607, 7.782, 6.177], [1.199, 4.586, 10.362], [0.201, 0.11, 6.298], [9.747, 1.135, 11.861], [6.61, 7.242, 11.113], [10.161, 2.618, 12.324], [8.461, 9.431, 17.114], [1.476, 6.445, 13.994], [1.792, 2.91, 7.636], [9.182, 0.542, 5.987], [7.426, 10.422, 13.453], [7.93, 2.076, 9.517], [9.522, 5.233, 7.396], [6.545, 2.438, 10.261], [0.538, 0.236, 11.512], [10.381, 8.952, 8.732], [7.81, 1.194, 6.483], [5.103, 0.162, 6.52], [3.623, 8.076, 7.066], [10.442, 5.355, 9.774], [8.826, 1.222, 10.549], [5.194, 0.178, 8.127], [0.514, 9.245, 5.463], [6.644, 5.122, 7.07], [0.252, 3.848, 5.571], [9.777, 5.136, 5.809], [3.947, 4.472, 10.287], [1.196, 4.694, 11.964], [8.309, 4.967, 5.088], [9.548, 4.869, 13.599], [4.978, 8.508, 20.766], [4.979, 5.789, 20.582], [1.481, 7.044, 22.164], [1.48, 5.79, 20.582], [7.012, 4.636, 11.663], [8.355, 5.762, 18.324], [4.976, 1.788, 22.155], [6.69, 9.894, 18.964], [3.226, 0.495, 22.52], [3.232, 9.886, 18.79], [6.727, 9.626, 21.052], [-0.272, 4.381, 21.07], [1.475, 3.263, 20.773], [3.2, 8.851, 16.966], [6.724, 2.935, 22.59], [8.474, 1.788, 22.158], [8.477, 3.266, 20.777], [3.321, 2.014, 18.65], [2.901, 5.217, 13.506], [5.199, 4.428, 17.06], [6.726, 8.19, 22.586], [1.471, 0.54, 20.569], [8.481, 5.794, 20.588], [8.474, 0.541, 20.569], [1.479, 8.51, 20.766], [6.692, 1.695, 18.015], [-0.275, 2.935, 22.591], [4.976, 0.537, 20.568], [7.223, 6.596, 16.756], [3.227, 4.378, 21.062], [1.464, 0.944, 18.424], [3.203, 4.872, 18.789], [5.214, 5.76, 18.525], [3.229, 8.192, 22.585], [1.273, 5.85, 18.534], [6.709, 2.063, 15.946], [0.11, 5.58, 15.399], [-0.299, 4.574, 18.916], [6.706, 7.203, 19.032], [4.978, 7.042, 22.165], [9.974, 7.04, 18.385], [4.636, 7.245, 17.133], [4.659, 1.914, 16.454], [6.724, 0.494, 22.525], [3.231, 5.747, 22.537], [6.708, 3.069, 13.977], [-0.304, 7.559, 15.555], [3.922, 7.051, 13.064], [3.228, 9.626, 21.048], [6.845, 4.585, 18.982], [1.488, 5.048, 16.704], [6.728, 5.747, 22.542], [1.831, 7.619, 17.735], [8.478, 8.513, 20.774], [-0.22, 9.837, 18.941], [8.48, 0.651, 18.373], [4.978, 3.262, 20.77], [-0.264, 5.748, 22.545], [1.474, 1.788, 22.157], [1.477, 2.428, 16.99], [4.922, 0.757, 18.379], [6.618, 8.432, 17.478], [4.273, 4.381, 11.844], [-0.271, 9.628, 21.05], [-0.277, 0.493, 22.525], [8.48, 7.045, 22.17], [-0.093, 8.665, 17.321], [6.727, 4.38, 21.067], [10.126, 1.771, 18.709], [3.225, 2.936, 22.586], [-0.268, 8.191, 22.584], [4.184, 1.666, 12.242], [8.336, 8.419, 11.286], [8.603, 1.951, 16.512], [7.618, 4.853, 13.701], [5.464, 5.825, 15.696], [3.302, 3.398, 17.007], [6.337, 6.121, 14.069], [5.938, 7.561, 12.977], [5.063, 9.762, 16.929], [5.885, 2.835, 12.176], [9.176, 4.801, 16.529], [3.772, 4.643, 15.038], [10.095, 3.148, 17.341], [0.616, 8.168, 13.974], [2.088, 8.862, 12.36], [7.39, 8.895, 13.01], [1.291, 3.827, 14.255], [6.868, 0.379, 14.869]]}, "run_times": ["melt and quench of 2 cells with the learned potential PET-MAD, 64 runs (162 atoms): 2,016 to 4,498 s each on 4 vCPUs (AMD EPYC, Intel Xeon).", "r²SCAN relaxation, 128 runs (162 atoms): 100 to 1,011 s each on 16 vCPUs (AMD EPYC, Intel Xeon).", "HSE06 single point, 4 runs (162 atoms): 415 to 846 s each on 16 vCPUs (AMD EPYC, Intel Xeon)."]}